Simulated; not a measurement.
{"formula": "LaAg2SnSe4", "space_group": "P2/m", "property": "relaxed structure and formation energy", "method": {"name": "r²SCAN+rVV10", "program": "dft"}, "notes": ["A learned potential took the relaxation's first steps, and DFT finished it. No distortion of lower symmetry was looked for, except any that an order of spins or orbitals brings, so the crystal may be unstable against one.", "The values with spin–orbit coupling rest on a further run, with no atom moved. All the others leave it out.", "The hull is built from a list of measured and predicted phases of these elements, in the same method. Most of those were relaxed by a learned potential and then loosely by DFT, which in a few left the potential's cell as it was.", "In our tests the cohesive energies of 22 transition metals missed by 0.4 eV per atom on average, and a compound carries its elements' errors in proportion.", "The states at the Fermi level are averaged over about 0.1 eV.", "A label such as Ag1 counts that element's sites, in the structure's order.", "Our list of phases has no other structure of this formula, so none was compared."], "values": {"formation_energy_eV_per_atom": -0.868, "energy_above_hull_meV_per_atom": 87, "cohesive_energy_eV_per_atom": 3.97, "band_gap_eV": 0.0, "states_at_fermi_level_per_eV_per_atom": 0.18, "unenhanced_sommerfeld_coefficient_mJ_per_K2_per_mol_of_atoms": 0.43, "density_g_per_cm3": 6.73, "volume_Å3_per_atom": 24.33, "magnetic_order": "none", "formation_energy_with_spin_orbit_eV_per_atom": -0.864, "band_gap_with_spin_orbit_eV": 0.0, "states_at_fermi_level_with_spin_orbit_per_eV_per_atom": 0.19, "dimensions_of_bonding": 3, "is_polar": false, "nearest_neighbours_Å": {"Ag–Se": 2.83, "Sn–Se": 2.86, "La–Se": 2.97}, "neighbours": {"Ag1": "6 Se (4 at 2.88 and 2 at 2.97 Å) [AgSe₆ octahedron, angles 84 to 96°]", "Ag2": "6 Se at 2.83 Å [AgSe₆ octahedron, angles 84 to 96°]", "La": "6 Se (4 at 2.97 and 2 at 3.00 Å) [LaSe₆ octahedron, angles 87 to 93°]", "Sn": "6 Se (2 at 2.86 and 4 at 2.91 Å) [SnSe₆ octahedron]", "Se1": "3 Ag (2 at 2.83 and 1 at 2.97 Å), 1 Sn at 2.86 Å and 2 La at 2.97 Å", "Se2": "3 Ag (1 at 2.83 and 2 at 2.88 Å), 2 Sn at 2.91 Å and 1 La at 3.00 Å"}, "shortest_distances_of_other_pairs_Å": {"Ag–La": 3.98, "Ag–Sn": 3.98}, "lowest_mixture_of_other_formulas": [{"formula": "La3AgSnSe7", "space_group": "P6_3", "share_of_atoms": 0.5, "formation_energy_eV_per_atom": -1.641, "structure_is_from": "the Materials Project"}, {"formula": "AgSnSe2", "space_group": "R-3m", "share_of_atoms": 0.333, "formation_energy_eV_per_atom": -0.357, "structure_is_from": "the Materials Project"}, {"formula": "Ag2Se", "space_group": "P2_12_12_1", "share_of_atoms": 0.125, "formation_energy_eV_per_atom": -0.125, "structure_is_from": "the Materials Project"}, {"formula": "Ag", "share_of_atoms": 0.042}], "energy_above_that_mixture_meV_per_atom": 87}, "structure": {"cell": {"a": 6.816, "b": 4.203, "c": 7.297, "beta": 111.37}, "sites": [["Ag", "1a", 0, 0, 0], ["Ag", "1f", 0, 0.5, 0.5], ["La", "1e", 0.5, 0.5, 0], ["Sn", "1g", 0.5, 0, 0.5], ["Se", "2m", 0.2418, 0, 0.7337], ["Se", "2n", 0.2381, 0.5, 0.2537]], "relaxed_in": "r²SCAN+rVV10", "before_relaxation": {"source": "a calculated one from the Alexandria database", "space_group": "P2/m", "cell": {"a": 6.881, "b": 4.257, "c": 7.342, "beta": 110.97}, "sites": [["Ag", "1a", 0, 0, 0], ["Ag", "1f", 0, 0.5, 0.5], ["La", "1e", 0.5, 0.5, 0], ["Sn", "1g", 0.5, 0, 0.5], ["Se", "2m", 0.2425, 0, 0.7377], ["Se", "2n", 0.238, 0.5, 0.254]]}}, "notes_on_the_results": {"notes": ["Through its 6 Se, Ag1 shares edges with 6 Ag, 4 La and 2 Sn, and corners with 6 Sn. Through its 6 Se, Ag2 shares edges with 6 Ag, 2 La and 4 Sn, and corners with 6 La. Through its 6 Se, La shares edges with 6 Ag, 2 La and 4 Sn, and corners with 6 Ag. Through its 6 Se, Sn shares edges with 6 Ag, 4 La and 2 Sn, and corners with 6 Ag.", "The formation energy is relative to fcc Ag, double hcp La, grey Sn and trigonal Se.", "No lower state came from starting with parallel spins."], "on_the_method": {"known_error": "On compounds with a large volume per atom in our tests, it missed measured formation enthalpies by 0.06 eV per atom and volumes by 1.7% on average. Its competing phases and elements may have used any of our builds. Put on one zero, their energies agreed within 0.13 meV per atom in nine of ten, but about one magnetic run in fifty ended in another state."}}, "run_times": {"relaxation_and_ground_state": ["The learned potential PET-MAD, first guess at the structure, which DFT may not use (8 atoms): 12 s on 4 vCPUs (AMD EPYC).", "r²SCAN+rVV10 single point, 2 runs (8 atoms): 13 s (48 k-points, spin-polarised) and 15 s (168 k-points, light settings) on 4 vCPUs.", "r²SCAN+rVV10 single point, 3 runs (8 atoms): from 8 s (168 k-points, spin-polarised, light settings) to 10 s (480 k-points) on 16 vCPUs (AMD EPYC), summing to 26 s.", "r²SCAN+rVV10 relaxation (8 atoms, 200 k-points, 6 steps): 14 s on 16 vCPUs (AMD EPYC).", "r²SCAN+rVV10 single point with band energies (8 atoms, 240 k-points, bands at 324 k-points): 12 s on 16 vCPUs (AMD EPYC).", "r²SCAN+rVV10 single point with density of states (8 atoms, 96 k-points, 768-point k-mesh for the density of states): 13 s on 16 vCPUs (AMD EPYC).", "r²SCAN+rVV10+SOC single point with density of states (8 atoms, 96 k-points, 768-point k-mesh for the density of states): 30 s on 16 vCPUs (AMD EPYC).", "Together these used 28 vCPU-minutes."]}}